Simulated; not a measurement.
{"title": "Cl₂ breaking its Cl–Cl bond, on bare W(110)", "sort": "an etchant's dissociation", "process": "chemical etching, by neutral molecules or atoms in a vacuum, with no ions, light or solvent", "equation": "the surface + Cl₂(g) → 2 Cl (each on 3 W)", "notation": "A star marks an atom that is bound to the rest of the solid, a dot a dangling bond, and (g) one molecule or atom in the gas.", "surface": "bare W(110).", "molecules": ["Cl₂, chlorine"], "series": [{"series": "A molecule breaks one of its bonds on a bare surface (the surface: bare W(110))", "what_changes": "the etchant", "here": "Cl₂"}, {"series": "A molecule breaks one of its bonds on a bare surface (the etchant: Cl₂)", "what_changes": "the surface and its site", "here": "bare W(110)"}], "method": {"slab": "The slab was cut from the bulk crystal, with 4 atomic layers. The lowest 2 are held at the bulk's places. For this record DFT relaxed all but the 32 held atoms of the slab's 64 (W₆₄), in a periodic cell of 10.95 by 10.95 Å at 109° (1.13 nm²) that is 22.5 Å high.", "dft": "Plane-wave PAW DFT in our DFT code, with a cutoff of 510 eV (around which the plane waves fade out), a 3×3 mesh of k-points centred on Γ, Gaussian smearing of 0.2 eV and a dipole correction. Each gas is one molecule in a box, at the same cutoff. Structures were converged on r²SCAN+rVV10's own forces, to 0.03 eV/Å unless a doubt says otherwise, by our optimiser, in which a learned potential only chooses the next point. Each energy is then a single point with a search for lower electronic states, magnetic ones included. The values in rev-vdW-DF2 and RPBE are such single points on r²SCAN+rVV10's structures, and not those methods' own minima or saddles. RPBE has no dispersion term, so can put a state that dispersion binds, as it does a large adsorbed molecule, far too high. VASP 6.6.1 repeated r²SCAN+rVV10's single points, with its own PAW datasets and a cutoff of 600 eV.", "search": "Paths were searched with the potential PET-MAD (PET-MAD-S 1.6, learned from r²SCAN without spin), with D3(BJ) added. From 3 choices of reacting atoms it relaxed 80 poses with the bonds half made, tried to climb from 16 of them to saddles, and drove the bonds from 10 other starts, and found 10 paths, repeats included. The choices were of these sorts: with only Cl drawn to W; with Cl drawn to W and Cl to W. One of the lowest paths was then tried in DFT. A lower path, or another reaction altogether, may exist. Any barrier between the gas and the path's start wasn't searched for in DFT. Beside those counts, a second search from 40 new starts, with another learned potential, offered DFT no further path. The lowest product was sought from poses of the whole gas, and then by 364 relaxations in another learned potential, with the fragments set down at random sites or as in like cases' products. DFT relaxed 4 of the forms that those searches gave. The times that are listed leave out those searches' runs on the potentials.", "zero_point_terms": "They are harmonic, from the vibrations of 4 atoms at and around the reacting bonds, with all the others held."}, "known_errors": ["This sort of step hasn't been checked against measurements. Where 17 saddles from the same search were set against experiments, mostly for small molecules on silicon and metals, r²SCAN+rVV10's energy from the gas was off by 0.38 eV on average (70% of their mean size), and too low in 16. In a related check of 14 measured bonds of H, O, Cl and I atoms to metals, r²SCAN+rVV10 overbound by a mean 12% (28% in the four with a halogen), where RPBE erred by 5%.", "In a random 44 steps with a whole barrier, a harder search from another seed moved that by a mean 0.04 eV (3%), and lowered no highest saddle by over 0.05 eV, but in two it found only a barrier 0.3 or 0.5 eV (5 or 48%) higher. Of eight with a partial or stray path, it lowered one by 1.05 eV (75% of those barriers' mean). Of 11 with no barrier, it gave a saddle in one. ", "Energies are electronic ones, extrapolated to no smearing, with no zero-point, thermal or entropy terms and no spin–orbit coupling. They hold for this slab and coverage, and the slab's size wasn't varied for this case."], "reacting_bonds": {"mechanism_searched": "One Cl–Cl bond parts. The halves were drawn towards open atoms of the surface, but are free to end anywhere, or to part further.", "site_and_mechanism": "with Cl drawn to W and Cl to W", "bonds_to_break": ["Cl65–Cl66"], "pairs_that_the_search_drew_together": ["W49–Cl65", "W50–Cl66"]}, "outcome": "No barrier was found along this path. DFT followed it downhill to the reacted state. It starts 0.32 eV below the reactants apart, with the gas's nearest atom 3.7 Å from one of the surface's.", "values": [{"quantity": "barrier from the path's start to its end", "definition": "No saddle was found, in r²SCAN+rVV10. The other methods didn't test that.", "eV": {"r²SCAN+rVV10": 0.0}}, {"quantity": "reaction energy", "definition": "The energy of the path's end less that of the reactants apart. It's negative where the step releases energy. The product is the minimum in which this path ends, and may not be the lowest.", "eV": {"r²SCAN+rVV10": -6.22, "rev-vdW-DF2": -5.66, "RPBE": -4.69, "r²SCAN+rVV10 in VASP": -6.21}, "agreement": "The slab's 2 methods with dispersion agree on the sign, and span 0.56 eV, or 9% of r²SCAN+rVV10's value. RPBE, without dispersion, has the same sign as r²SCAN+rVV10.", "zero_point_term_to_add_eV": {"r²SCAN+rVV10": 0.04}}], "notes": ["A separate search over sites and conformers found no product of this equation alone that lies more than 0.05 eV below this path's."], "states": {"about": "All of these are r²SCAN+rVV10's, unless a key names another method. An atom's number is its place in the cell, and a bonded neighbour is any atom within about 1.3 times the sum of the covalent radii, which at a saddle can be a mere contact. Energies count from the surface before the step, with any arriving gas far away. Where a molecule has no bound empty level, its LUMO is a state of its box. A d band's centre is taken from 10 eV below the Fermi level to 5 eV above. The dipole is the whole cell's, and is positive where its positive end is on top.", "in_order": [{"state": "the surface before the step", "is": "a minimum", "bonded_neighbours_Å": {"W49": "10 W at 2.68 to 3.16", "W50": "10 W at 2.68 to 3.16"}, "bader_charges_e": {"W49": -0.06, "W50": -0.06}, "work_function_eV": 4.99, "d_band_centres_from_the_fermi_level_eV": {"W49": -0.2, "W50": -0.2}, "dipole_e_Å": 0.06}, {"state": "the arriving gas", "is": "a molecule of Cl₂", "lengths_Å": {"Cl65–Cl66": 1.99}, "bonded_neighbours_Å": {"Cl65": "Cl66 1.99", "Cl66": "Cl65 1.99"}, "bader_charges_e": {"Cl65": 0.0, "Cl66": 0.0}, "homo_lumo_gap_eV": {"r²SCAN+rVV10": 3.47}}, {"state": "the path's start", "is": "no minimum, but the point from which DFT's free relaxation began, as the potential's search placed it", "energy_eV": -0.32, "lengths_Å": {"Cl65–Cl66": 2.01, "W49–Cl65": 4.3, "W50–Cl66": 3.69}}, {"state": "the path's end", "is": "a minimum", "energy_eV": -6.22, "lengths_Å": {"Cl65–Cl66": 4.4, "W49–Cl65": 2.48, "W50–Cl66": 2.57}, "bonded_neighbours_Å": {"W49": "Cl65 2.48, 10 W at 2.67 to 3.20", "W50": "Cl66 2.57, 10 W at 2.70 to 3.19", "Cl65": "W49 2.48, W52 2.57, W53 2.57", "Cl66": "W54 2.48, W55 2.57, W50 2.57"}, "bader_charges_e": {"W49": 0.16, "W50": 0.11, "Cl65": -0.64, "Cl66": -0.64, "sum over the atoms from the gas": -1.27}, "work_function_eV": 4.72, "dipole_e_Å": 0.23, "other_bonds_since_the_reactants": "W52–Cl65, W53–Cl65, W54–Cl66 and W55–Cl66 formed"}]}, "structures": {"about": "Positions in Å of the reacting groups and the atoms that hold them, with the vacuum along +z. The minima and saddles are r²SCAN+rVV10's. The slab is periodic in its plane, so two bonded atoms may be printed a cell apart.", "the path's start": "W49 3.65 5.16 12.65; W50 2.74 7.74 12.67; W52 4.56 2.58 12.64; W53 6.39 5.16 12.65; W54 5.48 7.74 12.65; W55 4.56 10.33 12.65; Cl65 3.87 5.84 16.89; Cl66 3.32 7.69 16.31", "the path's end": "W49 3.59 5.19 12.65; W50 2.72 7.74 12.68; W52 4.57 2.56 12.68; W53 6.41 5.16 12.68; W54 5.54 7.72 12.65; W55 4.55 10.35 12.68; Cl65 4.89 4.28 14.56; Cl66 4.23 8.63 14.56"}, "run_times": ["search for the step's paths with the learned potential PET-MAD and D3(BJ) (66 atoms): 442 s on 16 vCPUs (AMD EPYC).", "starts for a second search with the learned potential PET-MAD and D3(BJ) (66 atoms): 166 s on 8 vCPUs (AMD EPYC).", "searches for saddles and their ends with a learned potential, and not DFT (66 atoms): 16 s on one shared H100.", "r²SCAN+rVV10 relaxation in our DFT code, with the learned potential PET-MAD choosing the steps, 5 runs (64 to 66 atoms): 129 to 179 s each on 16 vCPUs (AMD EPYC, AMD EPYC 9755).", "r²SCAN+rVV10 single point in our DFT code, with a search for lower electronic states, 7 runs (64 to 66 atoms): 421 to 1,421 s each on 16 vCPUs (AMD EPYC, AMD EPYC 9755, Intel Xeon, Intel Xeon 6975P-C).", "r²SCAN+rVV10 relaxation of a molecule in our DFT code, with the learned potential PET-MAD choosing the steps (2 atoms): 10 s on 8 vCPUs (AMD EPYC).", "r²SCAN+rVV10 single point of a molecule in our DFT code, with a search for lower electronic states (2 atoms): 13 s on 8 vCPUs (AMD EPYC).", "r²SCAN+rVV10 search for saddles and their ends in our DFT code, with the learned potential PET-MAD choosing the steps (66 atoms): 517 s on 16 vCPUs (AMD EPYC).", "rev-vdW-DF2 single point of a molecule in our DFT code, with a search for lower electronic states (2 atoms): 9 s on 8 vCPUs (AMD EPYC).", "RPBE single point of a molecule in our DFT code, with a search for lower electronic states (2 atoms): 5 s on 8 vCPUs (AMD EPYC).", "rev-vdW-DF2 single point in our DFT code, with a search for lower electronic states, 2 runs (64 to 66 atoms): 462 to 559 s each on 16 vCPUs (Intel Xeon).", "RPBE single point in our DFT code, with a search for lower electronic states, 2 runs (64 to 66 atoms): 284 to 374 s each on 16 vCPUs (AMD EPYC, Intel Xeon).", "r²SCAN+rVV10 force constants by finite differences in our DFT code, 2 runs (64 to 66 atoms): 435 to 1,187 s each on 16 vCPUs (Intel Xeon).", "r²SCAN+rVV10 force constants by finite differences in our DFT code (2 atoms): 23 s on 8 vCPUs (AMD EPYC)."]}